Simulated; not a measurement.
{"formula": "Y6In2CO", "space_group": "Fm-3m", "property": "plasma frequency and Fermi velocity", "method": {"name": "r²SCAN", "program": "The DFT code and BoltzTraP2 26.3.1", "known_error": "In our tests on 28 metals, its plasma frequencies missed the measured ones by 13% in the median and were mostly too high, most of all in the magnets Fe and FeSn, at 1.7 and 2.6 times the measured."}, "notes": ["BoltzTraP2 interpolated the bands from 104 irreducible k-points. The sums over the Fermi surface are at 300 K, without spin–orbit coupling. The plasma frequency is Drude's, unscreened. All electrons are taken to have one mean free path λ, which isn't calculated. Correlations that make electrons heavier are left out."], "values": {"plasma_frequency_eV": 3.04, "rms_fermi_velocity_1e5_m_per_s": 4.4, "resistivity_times_mean_free_path_1e-16_ohm_m2": 23.4}, "structure": {"cell": {"a": 9.682}, "sites": [["Y", "24e", 0.2486, 0, 0], ["In", "8c", 0.25, 0.25, 0.25], ["C", "4a", 0, 0, 0], ["O", "4b", 0.5, 0.5, 0.5]], "relaxed_in": "r²SCAN", "starting_structure": "a calculated one from the Alexandria database"}, "ground_state": {"method": "r²SCAN", "program": "dft", "energy_above_hull_meV_per_atom": 0, "magnetic_order": "none"}, "notes_on_the_results": {"notes": ["On their own k-mesh, these sums have 0.41 states per eV and atom at the Fermi level."]}, "run_times": {"this_property": ["r²SCAN single point with band energies, 2 runs (10 atoms, 6×6×6 k-mesh): 13 s (bands at 20 k-points) and 13 s (bands at 45 k-points) on 4 vCPUs (AMD EPYC).", "r²SCAN single point with band energies, 3 runs (10 atoms, 6×6×6 k-mesh): from 11 s (bands at 104 k-points) to 17 s (bands at 320 k-points) on 16 vCPUs (AMD EPYC), summing to 44 s.", "BoltzTraP2, band interpolation and Boltzmann transport, 3 runs (10 atoms, 5 bands): from 3 s (104 irreducible k-points) to 4 s (45 irreducible k-points) on 4 vCPUs (Intel Xeon), summing to 11 s.", "Together these used 14 vCPU-minutes."]}}